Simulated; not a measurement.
{"formula": "Sr2MgIrO6", "space_group": "Fm-3m", "property": "band gap and magnetic moments under pressure", "method": {"name": "r²SCAN, from cells of slightly less and more volume with the shape and atoms relaxed, at 0 K", "program": "dft", "known_error": "In our tests of r²SCAN on nine mostly stiff crystals without moments, the gap's dE/d ln V was on average 1.0 eV from the measured one and its dE/dP 7 meV per GPa, though a soft crystal's error per GPa can be many times that, and those tests say nothing of a magnet's slopes."}, "notes": ["The slopes leave out spin–orbit coupling, which can change them.", "The remaining notes are on the crystal's structure and ground state.", "The magnetic orders were compared without spin–orbit coupling, which is strong on Ir, and can change which is lowest.", "r²SCAN can choose the wrong magnetic order, or give one to a crystal that really has none."], "caution": "Some of these results are doubtful; see the notes after them.", "structure": {"cell": {"a": 7.889}, "sites": [["Sr", "8c", 0.25, 0.25, 0.25], ["Mg", "4a", 0, 0, 0], ["Ir", "4b", 0.5, 0.5, 0.5], ["O", "24e", 0.257, 0, 0]], "relaxed_in": "r²SCAN", "starting_structure": "a calculated one from the Materials Project"}, "values": {"gap_slope_with_pressure_meV_per_GPa": -12.8, "gap_slope_with_log_volume_eV": 1.8, "least_direct_gap_slope_with_log_volume_eV": 1.39, "log_moment_slope_with_log_volume": 0.23, "hydrostatic_bulk_modulus_GPa": 141}, "ground_state": {"method": "r²SCAN", "program": "dft", "energy_above_hull_meV_per_atom": 0, "band_gap_eV": 0.21, "band_gap_with_spin_orbit_eV": 0.27, "magnetic_order": "antiferromagnetic"}, "notes_on_the_results": {"notes": ["With 1% less and more volume (steps of 0.01 in ln V), and the shape and atoms relaxed, in the same magnetic order, the pressure changes by +1.45 and −1.38 GPa, which is a bulk modulus of 141 GPa.", "The r²SCAN gap changes by −18 meV when squeezed and by +18 meV when stretched, so dE/d ln V is 1.80 eV and dE/dP is −12.8 meV per GPa.", "The least direct gap changes by −14 meV when squeezed and by +14 meV when stretched, so its dE/d ln V is 1.39 eV and its dE/dP is −9.9 meV per GPa.", "The integral of the spin density's size, which is 0.28 μB per atom, changes by −0.23% when squeezed and by +0.23% when stretched, so d ln m/d ln V is 0.23.", "Its elastic constants didn't settle whether the structure is mechanically stable, and these results are for it with its symmetry kept.", "The remaining notes are on the crystal's structure and ground state.", "Without a U, the gap in r²SCAN of a compound with moments on an open d shell can be several times too narrow."]}, "run_times": {"this_property": ["r²SCAN relaxation in a fixed cell, 5 runs (20 atoms, 150 k-points, spin-polarised): from 29 s (4 steps) to 41 s (1 step) on 16 vCPUs, summing to 2.9 min.", "r²SCAN single point with band energies, 3 runs (20 atoms, 150 k-points, bands at 80 k-points, spin-polarised): 21 to 50 s each on 16 vCPUs (AMD EPYC), summing to 94 s.", "Together these used 72 vCPU-minutes."]}}